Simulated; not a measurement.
{"formula": "SnS2", "space_group": "Fd-3m", "property": "self-trapping of a carrier as a small polaron", "of": {"carrier": "electron"}, "method": {"name": "r²SCAN supercell at one k-point, searched from several distortions in PBEsol, with the carrier's self-interaction avoided by taking its energy from an orbital of the distorted, neutral cell and its forces from a run with a twentieth of it", "program": "VASP 6.6.1, with our DFT code for the permittivities", "known_error": "In 34 cases in oxides and halides, of which only three were free holes, it agreed with measurement on whether a carrier traps itself."}, "notes": ["A starting distortion around a single atom was calculated for Sn, and for no other element.", "The values leave out spin–orbit coupling.", "The remaining notes are on the crystal's structure and ground state.", "The gap in r²SCAN is typically 20 to 30% too narrow, by our tests."], "caution": "Some of these results are doubtful; see the notes after them.", "values": {"trapping_energy_eV": 0.0}, "structure": {"origin_choice": 2, "cell": {"a": 10.44}, "sites": [["Sn", "16c", 0, 0, 0], ["S", "32e", 0.2469, 0.2469, 0.2469]], "relaxed_in": "r²SCAN", "starting_structure": "a calculated one from the Materials Project"}, "ground_state": {"method": "r²SCAN", "program": "our DFT code", "energy_above_hull_meV_per_atom": 0, "magnetic_order": "none"}, "notes_on_the_results": {"notes": ["The supercell has 48 atoms, and its images lie 10.4 Å apart. In that cell, at one mean-value k-point, away from Γ, VASP relaxed two starting distortions with PBEsol, in which none bound the electron, and then the likeliest of them with r²SCAN. In r²SCAN, at that k-point, the undistorted cell's lowest empty orbital is 52% on Sn and 48% on S, counting only what lies within spheres about the atoms, which would miss much of it if it is s-like.", "No self-trapped electron was found. From the likeliest starting structure it spread too far to count as localised in both functionals, even when the forces that it exerts on the atoms were artificially increased. So the trapping energy is given as 0. A large polaron, wider than the cell, isn't ruled out.", "Another form of this crystal is 4 meV per atom lower, so this one may be unstable to a distortion that this supercell can't hold."]}, "run_times": {"this_property": ["Our DFT code, r²SCAN DFPT Γ-point phonons, permittivity and Born charges with their ground state (12 atoms, 4×4×4 k-mesh, further k-points of its own for the field's response): 62 s on 4 vCPUs (Intel Xeon 6975P-C).", "pydefect, finite-size charge corrections: 3 s on 4 vCPUs (Intel Xeon)."]}}